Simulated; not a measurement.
{"formula": "La3Nb2P2N4", "space_group": "I4/mmm", "property": "optical response and colour of a metal", "method": {"name": "r²SCAN", "program": "dft", "known_error": "In our tests on 21 metals, its reflectance near 633 nm missed the measured one by 4 percentage points in the median, but by 19 to 28 in copper, TiN and AuAl₂, and in an earlier test by 38 in VN."}, "notes": ["The spectrum is that of independent particles, without local fields or spin–orbit coupling. The free electrons' damping isn't calculated, but taken as 0.1 eV. The transitions between bands are smeared by 0.1 eV, and their lifetimes, which would smooth peaks and dips, are left out.", "A reflectance is a flat surface's at normal incidence, and the colour is that of its mirror reflection in daylight. They and ε are means over polarisations. The film is free-standing and has that mean ε, and the sunlight is AM1.5G. The sphere is far smaller than the wavelength, and a value for a range is a mean over photon energy. The dip is the lowest clear local minimum from 390 to 750 nm, and its place is only rough.", "r²SCAN misplaces the f levels of La, so the transitions from or to them are unreliable.", "The lowest plasmon is taken as the first energy at which ε₁ rises through zero with an ε₂ under 2, or under 5 if that zero is sharp. The strongest peak of energy loss can lie far higher."], "values": {"unscreened_plasma_energy_of_free_electrons_eV": 2.4, "least_unscreened_plasma_energy_over_polarisations_eV": 0.57, "polarisation_of_plasmon_and_onset": "across c", "lowest_plasmon_eV": 0.83, "interband_onset_eV": null, "width_of_clear_window_above_plasmon_eV": 0.0, "reflectance_percent": {"450 nm": 38, "550 nm": 41, "633 nm": 40, "650 nm": 39}, "permittivity_at_633_nm": {"ε1": 15, "ε2": 9.3}, "dip_in_reflectance": {"wavelength_nm": 500, "reflectance_percent": 38}, "interband_ε2": {"0.5 eV": 1.9, "0.75 eV": 2.2, "1 eV": 2.8, "1.25 eV": 4.8, "1.5 eV": 5.1, "2 eV": 10, "3 eV": 12, "5 eV": 6.6}, "colour_CIELAB": {"L*": 70, "a*": 1, "b*": 3, "C*": 3}, "sunlight_absorbed_by_an_opaque_piece_percent": 62, "daylight_through_a_10_nm_film_percent": 32, "width_of_hyperbolic_range_eV": 0.42, "absorption_of_a_small_sphere_in_water_um2_per_um3": {"400 to 700 nm": 9.1, "700 to 1350 nm": 2.3}, "mean_interband_ε2_from_800_to_2500_nm": 3.5}, "structure": {"cell": {"a": 4.15, "c": 22.219}, "sites": [["La", "2a", 0, 0, 0], ["La", "4e", 0, 0, 0.1645], ["Nb", "4e", 0, 0, 0.4122], ["P", "4e", 0, 0, 0.3034], ["N", "8g", 0, 0.5, 0.0761]], "relaxed_in": "r²SCAN", "starting_structure": "a calculated one from the Alexandria database"}, "ground_state": {"method": "r²SCAN", "program": "dft", "energy_above_hull_meV_per_atom": 81, "magnetic_order": "none"}, "notes_on_the_results": {"notes": ["The free electrons' plasma energy is 2.40 eV (2.9 across c and 0.6 along c). The plasmon is given for light polarised across c, where the crystal conducts best. With the transitions between bands, the lowest plasmon lies at 0.83 eV, where that polarisation's ε₁ rises through zero and ε₂, with the free electrons' part, is 2.7. With such a loss a zero counts only if its width is under a fifth of its energy, and this one's width is 0.15 eV, which depends on the assumed damping. By axis, the lowest plasmons are: 0.83 eV across c and none under 8 eV (a zero at 4.93 eV is too damped) along c.", "Up to 8 eV, the mean ε₂ of the transitions between bands has local peaks of 13 at 2.2 eV, 13 at 3.9 eV and 9.6 at 5.8 eV. For light polarised across c, the ε₂ of the transitions between bands is already over 1 at 0.3 eV, the lowest energy that is looked at, so no onset is given. It is over 1 at the plasmon, so no clear window, in which it would stay under 1, opens there.", "Between 0.5 and 5 eV, a small sphere of it in water absorbs with its most prominent peak at 0.76 eV, where its cross-section for each volume is 15 μm² per μm³ and ε is −2.7 + 3.6i for the polarisation that absorbs most. By 5 eV that cross-section has risen further, to 50. The sphere's plasmon needs ε₁ near −3.5 and a small ε₂.", "From 0.3 eV, the lowest energy that is looked at, to 0.72 eV the crystal is hyperbolic: ε₁ is negative for one polarisation and positive for another, and in both larger in size than ε₂. The loss matters least at 0.39 eV, where ε is −41 + 15i across c and 16 + 0.80i along c. Its upper end is set by the negative ε₁, and just beyond it ε is −3.9 + 4.1i across c."]}, "run_times": {"this_property": ["r²SCAN single point with independent-particle optics (11 atoms, 324 k-points, 162-point k-mesh for the optics, 149 bands, k·p interpolation between the k-points): 2.2 min on 4 vCPUs (Intel Xeon)."]}}